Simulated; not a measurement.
{"formula": "OsIBr3", "space_group": "Cc", "property": "magnetic ground state among collinear orders", "method": {"name": "r²SCAN+rVV10", "program": "dft", "known_error": "On insulators without a U in our tests, it told rightly whether a magnet has a net moment or is an antiferromagnet in 124 of 135, missed measured ordered moments by 0.4 μB on average, and gave an order to 9 of 22 that really have none. Its competing phases and elements may have used any of our builds. Put on one zero, their energies agreed within 0.13 meV per atom in nine of ten, but about one magnetic run in fifty ended in another state."}, "notes": ["The moments are spins alone, and a site's is that within a sphere whose radius is about 0.4 of its atom's shortest bond. That holds only a third to three quarters of a 4d or 5d ion's spin.", "A label such as Br1 counts that element's sites, in the structure's order.", "The values with spin–orbit coupling rest on a further run, with no atom moved and the spins started along c. All the others leave it out.", "The ground state's two gaps alone don't show whether spin–orbit coupling has inverted the bands.", "Without a U, the gap in r²SCAN+rVV10 of a compound with moments on an open d shell can be several times too narrow.", "The magnetic orders were compared without spin–orbit coupling, which is strong on Os, and can change which is lowest."], "caution": "Some of these results are doubtful; see the notes after them.", "values": {"magnetic_order": "antiferromagnetic", "kind_of_order_is_decided_in_this_method": true, "net_moment_μB_per_formula_unit": 0.0, "site_moments_μB": {"Os": [1.0, -1.0, 0.98, -0.98], "I": [0.16, -0.16, 0.1, -0.1], "Br1": [0.05, -0.05], "Br2": [0.13, -0.13, 0.09, -0.09], "Br3": [0.04, -0.04]}, "with_spin_orbit": {"sizes_of_spin_moments_μB": {"Os": 0.86, "I": 0.11}}, "without_it_on_the_same_k_points": {"sizes_of_spin_moments_μB": {"Os": 0.99, "I": 0.13}}, "list_of_orders": [{"order": "the ground state's order (spins opposed in none of the Os–Os pairs at 3.75 Å, half at 6.49 Å and all at 6.53 Å)", "energy_meV_per_magnetic_atom": -13.0}, {"order": "spins opposed in none of the Os–Os pairs at 3.75 Å, all at 6.49 Å and none at 6.53 Å", "energy_meV_per_magnetic_atom": -8.8}, {"order": "spins opposed in all of the Os–Os pairs at 3.75 Å, half at 6.49 Å and all at 6.53 Å", "energy_meV_per_magnetic_atom": -6.3}, {"order": "spins opposed in all of the Os–Os pairs at 3.75 Å, all at 6.49 Å and none at 6.53 Å", "energy_meV_per_magnetic_atom": -5.0}, {"order": "parallel spins", "energy_meV_per_magnetic_atom": 0}]}, "structure": {"cell": {"a": 7.417, "b": 15.155, "c": 6.348, "beta": 124.19}, "sites": [["Os", "4a", 0, 0.067, 0], ["I", "4a", 0.2565, 0.1824, 1.0041], ["Br", "4a", 0.221, 0.058, 0.4753], ["Br", "4a", 0.2571, 0.324, 0.4877], ["Br", "4a", 0.2717, 0.4438, 0.0229]], "relaxed_in": "r²SCAN+rVV10", "starting_structure": "a calculated one from the Alexandria database"}, "ground_state": {"method": "r²SCAN+rVV10", "program": "dft", "energy_above_hull_meV_per_atom": 52}, "notes_on_the_results": {"notes": ["By their coarse meshes of k-points, the list's energies can be several meV off.", "Spins are parallel out to 6.35 Å, and opposed in half of the Os–Os pairs at 6.43 Å and in all at 6.51 Å.", "This is the lowest state found from 15 collinear starts. The list's distances and energies, per Os, are from rougher runs with fewer k-points, on the structure relaxed from parallel spins. With the two compared states relaxed and with the full k-points, this state lies 26 meV per Os below parallel spins. The list leaves out further states, from +1.4 up.", "In its magnetic order, a distortion strains the crystal by up to 0.9% and shifts atoms by up to 0.06 Å, which is averaged out in the structure that is given. Before that averaging, half of Os has 5 Br at 2.39 to 2.58 Å and half has 5 Br at 2.44 to 2.58 Å.", "By the formula's charges, its Os has four 5d electrons, and in an octahedron spin–orbit coupling usually leaves such an ion with no moment (J = 0). So the real crystal may well have no moments on Os, and no order of them. In our tests K₂OsBr₆ and Ba₂YIrO₆ kept their moments even with the coupling, though both are really non-magnetic (Warzanowski et al., doi:10.1103/PhysRevB.108.125120, 2023; and Hammerath et al., arXiv:1707.06027, 2017)."]}}